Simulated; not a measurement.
{"formula": "CaLaSb", "space_group": "I4/mmm", "property": "Mössbauer parameters", "of": {"nucleus": "121Sb"}, "method": {"name": "r²SCAN+rVV10", "program": "dft", "known_error": "These runs use the DFT code's usual PAW data, as the ground state did."}, "notes": ["The parameters are for atoms at rest. Velocities are for the γ ray of 37.13 keV. The coupling is eQVzz, for the ground level's tabulated quadrupole moment Q of −543 mb (Stone, IAEA, INDC(NDS)-0833, 2021).", "The hyperfine field rests on the calculated magnetic order, leaves out its orbital and dipolar parts, and isn't given as a value. At Sb in Pd₂MnSb it was 15% too large (Phys. Rev. C 13, OSTI 7362589).", "Spin–orbit coupling is left out, which can move the gradients at and beside Sb. In our tests it moved some heavy elements' by next to nothing, and Bi's in Bi₂Se₃ by over half.", "The gradients are those of the magnetic state, whose order, uneven filling of the orbitals or slight distortion can give a site a gradient or an asymmetry that the structure's symmetry forbids."], "caution": "The crystal's structure or ground state is in some doubt; see the notes after the results.", "values": {"sites": {"Sb": {"isomer_shift_mm_per_s": 1.59, "quadrupole_coupling_mm_per_s": 0.38, "Vzz_1e21_V_per_m2": -0.87, "asymmetry": 0, "Vzz_axis": "along c (towards a neighbouring La)", "contact_hyperfine_field_T": null}}}, "structure": {"cell": {"a": 4.684, "c": 17.377}, "sites": [["Ca", "4c", 0, 0.5, 0], ["La", "4e", 0, 0, 0.1785], ["Sb", "4e", 0, 0, 0.3678]], "relaxed_in": "r²SCAN+rVV10", "starting_structure": "a calculated one, made by putting other elements into a structure from the Materials Project or the Crystallography Open Database and relaxing it with the learned potential PET-OMat"}, "ground_state": {"method": "r²SCAN+rVV10", "program": "dft", "energy_above_hull_meV_per_atom": 0, "magnetic_order": "antiferromagnetic"}, "notes_on_the_results": {"notes": ["At Sb the calculation gives a contact hyperfine field of size 0.9 T.", "The isomer shift is against InSb, from the density at the nucleus by a straight line that is fitted to the measured shifts of 16 sites. How well it ranks similar crystals hasn't been tested.", "The remaining notes are on the crystal's structure and ground state.", "Only some starts reach its moments, and DFT often gives such a metal moments that the real one lacks, so this one's may not be real."]}, "run_times": {"this_property": ["r²SCAN+rVV10 single point with electric field gradients (6 atoms, 2,352 k-points, spin-polarised): 6.4 min on 4 vCPUs (Intel Xeon).", "r²SCAN+rVV10 single point with electric field gradients on a coarser k-mesh as a check (6 atoms, 1,125 k-points, spin-polarised): 2.4 min on 4 vCPUs (Intel Xeon).", "Together these used 35 vCPU-minutes."]}}